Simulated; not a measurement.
{"property": "migration barrier, by several methods", "host": "BeO", "host_structure": "wurtzite", "defect": "interstitial H", "charge": 1, "unpaired_electrons": 0, "definition": "The highest point of the lowest path that was found on which the guest can travel without end in at least one direction, counted from the defect's lowest form (a form is a relaxed local minimum), at a fixed charge and spin. As for diffusion in equilibrium, the path needn't pass through that form, though a guest that starts there has to get out of it first. The guest may take a host atom's site while that atom stays beside it (within 3.3 Å for the lowest form, unless the path has a lower one, and about 4.6 Å on the way, or 0.3 Å more in the larger cell). It leaves out the energy to form the defect, and any trapping at others. That path is r²SCAN's, for travel within the (0 0 1) plane. A rough first look in r²SCAN tried the charges +1 and −1. This one was taken as the lowest of those over part of the gap. It needn't be the stable one at a given Fermi level.", "in_every_method": "The structures are r²SCAN's, in fixed supercells on the host's r²SCAN lattice, and the other methods' values are at those. A method shares the doubts of those that it builds on. There is no zero-point, thermal or spin–orbit term, and the two functionals have no added dispersion term. The values are for supercells with no spin polarisation, and a state with opposite moments on two parts of the defect can be lower. A charged cell has a uniform background, and no correction, which would nearly cancel in a barrier.", "check_against_measurements": "The only measured barriers of interstitials in oxides were of H, Li and He in TiO₂, SnO₂ and In₂O₃. The methods agreed far better with each other than with those. The search can miss a lower form or path, which no later method would mend, and a measured barrier can include trapping or be along a harder direction.", "methods": [{"method": "r²SCAN", "program": "dft", "how": "Plane-wave PAW DFT, on the host's r²SCAN lattice, with the supercell fixed and all atoms free. Forms were relaxed from many starts and joined by climbing-image elastic bands, in r²SCAN at 420 eV, in 144 sites with one mean-value k-point. The search then went on from its low forms and hops in 432 sites with the Γ point. In all it took 65 relaxations and 53 bands in r²SCAN. r²SCAN's barrier is from single points on the deciding structures, at 520 eV with one mean-value k-point. Those runs were made earlier, and aren't among the times below.", "known_error": "It missed 5 measured barriers in oxides by 0.42 eV on average (at worst 1.16 too low).", "barrier_eV": 0.72}, {"method": "HSE06", "program": "dft", "how": "r²SCAN's value, plus the change from r²SCAN to HSE06 in self-consistent single points, in 144 sites at 520 eV with one mean-value k-point.", "known_error": "It missed 5 measured barriers in oxides by 0.44 eV on average (at worst 1.17 too low).", "barrier_eV": 0.77}, {"method": "RPA+ on r²SCAN's orbitals", "program": "dft", "how": "r²SCAN's value, plus the change from r²SCAN to exact exchange with random-phase correlation and a local short-range correction, evaluated once on r²SCAN's orbitals. That is for the whole cell of 144 sites at 500 eV, without the cores' correlation, at the one k-point (½, ½, 0).", "known_error": "It missed 5 measured barriers in oxides by 0.47 eV on average (at worst 1.16 too low). Another k-point moved its change by up to 0.24 eV in a test with a small gap, and by 0.03 or less in four others.", "barrier_eV": 0.77, "each_run_with_its_scf": ["17.0 minutes on 32 vCPUs, with 22 GiB", "16.2 minutes on 32 vCPUs, with 22 GiB"]}, {"method": "RPA+ on HSE06's orbitals", "program": "dft", "how": "HSE06's value, plus the change from HSE06 to exact exchange with random-phase correlation and a local short-range correction, evaluated once on HSE06's orbitals. That is for the whole cell of 144 sites at 500 eV, without the cores' correlation, at the one k-point (½, ½, 0).", "known_error": "It missed 5 measured barriers in oxides by 0.47 eV on average (at worst 1.16 too low). Other k-points moved its change by up to 0.05 eV in five hops in Si and Ge.", "barrier_eV": 0.77, "each_run_with_its_scf": ["22.9 minutes on 32 vCPUs, with 28 GiB", "23.5 minutes on 32 vCPUs, with 28 GiB"]}, {"method": "CCSD(T) embedded in RPA+", "program": "dft", "how": "The value in RPA+ on HSE06's orbitals, plus the change when coupled cluster with singles, doubles and perturbative triples replaces it for 56 electrons on and around 1 H, 10 Be and 7 O, in the same cell and at the same k-point. It keeps about 8 to 11 virtual natural orbitals for each occupied one, with an MP2 correction for more. The rest of the crystal stays in RPA+.", "known_error": "It missed 5 measured barriers in oxides by 0.46 eV on average (at worst 1.13 too low). A larger region or more virtual orbitals moved it by up to 0.03 eV in five simple closed-shell hops.", "barrier_eV": 0.77, "each_run_with_its_scf_and_rpa": ["55.5 minutes on 32 vCPUs, with 40 GiB", "55.0 minutes on 32 vCPUs, with 40 GiB"]}], "warnings_in_those_runs": {"correlation_precision": "With these settings, the correlated method runs partly below double precision."}, "structures": {"about": "r²SCAN's places in the smaller cell, in Å, of the atoms near the change, at the minimum and then at the saddle, where like atoms are paired by nearness. The saddle needn't lie beside the minimum, so the arrows needn't show a single hop, and an atom's periodic image may be nearer to the guest than the place that is shown. A star marks CCSD(T)'s region.", "unit_cell_ang": [[2.69, 0.0, 0.0], [-1.345, 2.33, 0.0], [0.0, 0.0, 4.37]], "supercell_ang": [[0.0, 9.319, 0.0], [-8.071, -4.66, 0.0], [0.0, 0.0, 13.109]], "atoms": ["H* 0.00 0.00 0.00 → -1.34 0.27 0.57", "Be* 0.01 0.00 -1.78 → 0.01 0.00 -0.99", "O* 0.01 0.00 0.96 → -0.13 0.05 0.73", "O* -2.68 0.00 0.76 → -2.54 0.05 0.73", "Be* -1.41 -0.81 1.37 → -1.34 -0.98 1.44", "O* 0.01 1.56 -1.48 → 0.00 1.56 -1.43", "O* -1.34 -0.78 -1.48 → -1.34 -0.78 -1.45", "O* 1.36 -0.78 -1.48 → 1.35 -0.77 -1.42", "O* 0.01 0.00 -3.50 → 0.01 0.00 -3.61", "Be* 0.01 1.63 1.37 → 0.02 1.63 1.33", "Be* -2.68 1.56 1.30 → -2.69 1.63 1.33", "Be* -2.69 0.01 -0.89 → -2.69 0.00 -0.99", "O* -1.33 2.33 0.76 → -1.34 2.36 0.76", "Be* 1.42 -0.81 1.37 → 1.39 -0.81 1.32", "Be* 0.01 1.68 -3.14 → 0.01 1.56 -3.10", "Be* 1.45 -0.83 -3.14 → 1.36 -0.78 -3.09", "Be* -1.44 -0.83 -3.14 → -1.34 -0.78 -3.11", "Be* -1.35 2.33 -0.89 → -1.34 2.36 -0.91", "O -1.35 -0.78 2.98 → -1.34 -0.80 2.99", "O -1.34 -2.32 0.76 → -1.34 -2.38 0.77", "Be 2.70 0.01 -0.89 → 2.70 0.01 -0.90", "Be 1.35 -2.33 -0.89 → 1.35 -2.33 -0.90", "Be 1.36 2.33 -0.89 → 1.35 2.34 -0.90", "Be -1.34 -2.33 -0.89 → -1.34 -2.34 -0.91", "O -2.68 1.55 -1.43 → -2.68 1.56 -1.43", "O 1.35 -2.32 0.76 → 1.34 -2.32 0.76", "O 1.34 2.33 0.76 → 1.35 2.33 0.76", "O 2.69 0.00 0.76 → 2.67 0.01 0.76", "O 0.01 1.57 2.98 → 0.01 1.56 2.95", "O -2.68 1.55 2.95 → -2.68 1.56 2.95", "Be -4.04 -0.78 1.30 → -4.07 -0.81 1.32", "O 2.69 1.55 -1.43 → 2.70 1.56 -1.42", "O 0.01 -3.10 -1.43 → 0.01 -3.10 -1.42", "Be 0.01 0.00 3.51 → 0.01 0.01 3.51", "Be -2.69 0.01 3.50 → -2.69 0.01 3.51", "O 1.36 2.35 -3.63 → 1.35 2.33 -3.61", "O 2.72 0.01 -3.63 → 2.70 0.00 -3.61", "O -1.35 2.35 -3.63 → -1.34 2.34 -3.61", "O 1.36 -2.35 -3.63 → 1.35 -2.33 -3.61", "O -2.70 0.01 -3.63 → -2.69 0.00 -3.61", "O -1.35 -2.35 -3.63 → -1.34 -2.33 -3.61"]}, "run_times": ["r²SCAN single point, in the DFT code, 2 runs (145 atoms): 11 s each on 16 vCPUs (AMD EPYC).", "HSE06 single point, in the DFT code, 2 runs (145 atoms): 27 to 41 s each on 16 vCPUs (AMD EPYC).", "RPA+ single point on r²SCAN's orbitals, in the DFT code, 2 runs (145 atoms): 974 to 1,022 s each on 32 vCPUs (AMD EPYC).", "RPA+ single point on HSE06's orbitals, in the DFT code, 2 runs (145 atoms): 1,377 to 1,414 s each on 32 vCPUs (AMD EPYC).", "CCSD(T) within RPA+ single point on HSE06's orbitals, in the DFT code, 2 runs (145 atoms): 3,303 to 3,333 s each on 32 vCPUs (AMD EPYC)."]}